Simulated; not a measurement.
{"formula": "MgNb3O8", "space_group": "Cm", "property": "shifts of the vibrations at Γ with pressure", "method": {"name": "harmonic modes at Γ, from force constants by displacements in r²SCAN, in cells with 1% less and more volume, with the shape and atoms relaxed, in the same magnetic order", "program": "The DFT code, with our own scripts for the modes and their slopes", "known_error": "We haven't tested a magnet's slopes against measurement, but in 14 insulators without moments, half of 62 measured slopes, all under 10 cm⁻¹ per GPa, were met within 0.4."}, "notes": ["A Grüneisen parameter is −d ln ν/d ln V, and a slope is that times the frequency over the bulk modulus, both at zero pressure and 0 K.", "In our tests, two codes' Grüneisen parameters differed by up to 0.15 for lines above 170 cm⁻¹, and mostly by up to 0.4 for those from 90 to 150, and none under 90 was compared. For a line near 90 cm⁻¹ that pressure softens fast, they were −5.9 and −4.4.", "Polar modes are taken at their transverse frequencies.", "The magnetic order lowers the symmetry, and so splits some lines. Their means are given.", "The cell's angles change too, so the axes' changes needn't add up to the volume's.", "Wavevectors q are in the reciprocal axes of the conventional cell.", "The remaining notes are on the crystal's structure and ground state.", "r²SCAN can choose the wrong magnetic order, or give one to a crystal that really has none."], "caution": "Some of these results are doubtful; see the notes after them.", "values": {"highest_mode_slope_cm-1_per_GPa": 6.7, "highest_mode_gruneisen_parameter": 0.96, "least_gruneisen_parameter_of_modes_from_50_cm-1": -2.16, "modes": [{"frequency_cm-1": 90, "symmetry": "A″", "allowed_in": "Raman and infrared", "gruneisen_parameter": 0.6, "slope_cm-1_per_GPa": 0.4, "kinetic_energy_and_motion": "Nb 92%"}, {"frequency_cm-1": 123, "symmetry": "A′", "allowed_in": "Raman and infrared", "gruneisen_parameter": -0.1, "slope_cm-1_per_GPa": -0.1, "kinetic_energy_and_motion": "Nb 72%, O 24%"}, {"frequency_cm-1": 140, "symmetry": "A″", "allowed_in": "Raman and infrared", "gruneisen_parameter": 1.3, "slope_cm-1_per_GPa": 1.4, "kinetic_energy_and_motion": "Nb 85%"}, {"frequency_cm-1": 148, "symmetry": "A′", "allowed_in": "Raman and infrared", "gruneisen_parameter": -0.2, "slope_cm-1_per_GPa": -0.2, "kinetic_energy_and_motion": "Nb 63%, O 27%"}, {"frequency_cm-1": 167, "symmetry": "A′", "allowed_in": "Raman and infrared", "gruneisen_parameter": -0.6, "slope_cm-1_per_GPa": -0.8, "kinetic_energy_and_motion": "O 64%, Nb 33%"}, {"frequency_cm-1": 197, "symmetry": "A″", "allowed_in": "Raman and infrared", "gruneisen_parameter": 0.17, "slope_cm-1_per_GPa": 0.2, "kinetic_energy_and_motion": "O 72%"}, {"frequency_cm-1": 208, "symmetry": "A′", "allowed_in": "Raman and infrared", "gruneisen_parameter": -2.09, "slope_cm-1_per_GPa": -3.3, "kinetic_energy_and_motion": "O 78%, Nb 18%"}, {"frequency_cm-1": 232, "symmetry": "A″", "allowed_in": "Raman and infrared", "gruneisen_parameter": -0.46, "slope_cm-1_per_GPa": -0.8, "kinetic_energy_and_motion": "O 76%"}, {"frequency_cm-1": 254, "symmetry": "A′", "allowed_in": "Raman and infrared", "gruneisen_parameter": -2.16, "slope_cm-1_per_GPa": -4.2, "kinetic_energy_and_motion": "O 61%, Nb 38%"}, {"frequency_cm-1": 262, "symmetry": "A″", "allowed_in": "Raman and infrared", "gruneisen_parameter": 0.51, "slope_cm-1_per_GPa": 1.0, "kinetic_energy_and_motion": "O 75%, Mg 16%"}, {"frequency_cm-1": 271, "symmetry": "A′", "allowed_in": "Raman and infrared", "gruneisen_parameter": 0.83, "slope_cm-1_per_GPa": 1.7, "kinetic_energy_and_motion": "O 61%, Nb 34%"}, {"frequency_cm-1": 272, "symmetry": "A″", "allowed_in": "Raman and infrared", "gruneisen_parameter": -0.36, "slope_cm-1_per_GPa": -0.7, "kinetic_energy_and_motion": "O 92%"}, {"frequency_cm-1": 281, "symmetry": "A′", "allowed_in": "Raman and infrared", "gruneisen_parameter": 2.74, "slope_cm-1_per_GPa": 5.9, "kinetic_energy_and_motion": "O 85%"}, {"frequency_cm-1": 287, "symmetry": "A″", "allowed_in": "Raman and infrared", "gruneisen_parameter": 0.12, "slope_cm-1_per_GPa": 0.3, "kinetic_energy_and_motion": "O 74%, Mg 21%"}, {"frequency_cm-1": 295, "symmetry": "A′", "allowed_in": "Raman and infrared", "gruneisen_parameter": 0.85, "slope_cm-1_per_GPa": 1.9, "kinetic_energy_and_motion": "O 61%, Mg 24%"}, {"frequency_cm-1": 309, "symmetry": "A′", "allowed_in": "Raman and infrared", "gruneisen_parameter": 1.46, "slope_cm-1_per_GPa": 3.4, "kinetic_energy_and_motion": "O 58%, Mg 29%"}, {"frequency_cm-1": 330, "symmetry": "A′", "allowed_in": "Raman and infrared", "gruneisen_parameter": 2.54, "slope_cm-1_per_GPa": 6.4, "kinetic_energy_and_motion": "O 66%, Mg 25%"}, {"frequency_cm-1": 354, "symmetry": "A′", "allowed_in": "Raman and infrared", "gruneisen_parameter": 1.68, "slope_cm-1_per_GPa": 4.5, "kinetic_energy_and_motion": "O 58%, Nb 37%"}, {"frequency_cm-1": 377, "symmetry": "A′", "allowed_in": "Raman and infrared", "gruneisen_parameter": 1.57, "slope_cm-1_per_GPa": 4.5, "kinetic_energy_and_motion": "O 53%, Nb 25%, Mg 22%"}, {"frequency_cm-1": 382, "symmetry": "A′", "allowed_in": "Raman and infrared", "gruneisen_parameter": 0.86, "slope_cm-1_per_GPa": 2.5, "kinetic_energy_and_motion": "O 46%, Mg 33%, Nb 20%"}, {"frequency_cm-1": 415, "symmetry": "A′", "allowed_in": "Raman and infrared", "gruneisen_parameter": -0.6, "slope_cm-1_per_GPa": -1.9, "kinetic_energy_and_motion": "O 88%; stretches Nb–O"}, {"frequency_cm-1": 420, "symmetry": "A″", "allowed_in": "Raman and infrared", "gruneisen_parameter": 1.95, "slope_cm-1_per_GPa": 6.2, "kinetic_energy_and_motion": "O 81%, Mg 19%; stretches Nb–O"}, {"frequency_cm-1": 430, "symmetry": "A′", "allowed_in": "Raman and infrared", "gruneisen_parameter": 0.69, "slope_cm-1_per_GPa": 2.2, "kinetic_energy_and_motion": "O 83%"}, {"frequency_cm-1": 449, "symmetry": "A′", "allowed_in": "Raman and infrared", "gruneisen_parameter": 0.61, "slope_cm-1_per_GPa": 2.1, "kinetic_energy_and_motion": "O 73%, Nb 24%"}, {"frequency_cm-1": 474, "symmetry": "A′", "allowed_in": "Raman and infrared", "gruneisen_parameter": 0.91, "slope_cm-1_per_GPa": 3.3, "kinetic_energy_and_motion": "O 92%; stretches Nb–O"}, {"frequency_cm-1": 495, "symmetry": "A′", "allowed_in": "Raman and infrared", "gruneisen_parameter": 1.05, "slope_cm-1_per_GPa": 4.0, "kinetic_energy_and_motion": "O 83%"}, {"frequency_cm-1": 534, "symmetry": "A″", "allowed_in": "Raman and infrared", "gruneisen_parameter": 2.52, "slope_cm-1_per_GPa": 10.2, "kinetic_energy_and_motion": "O 91%; stretches Nb–O"}, {"frequency_cm-1": 559, "symmetry": "A″", "allowed_in": "Raman and infrared", "gruneisen_parameter": 1.97, "slope_cm-1_per_GPa": 8.4, "kinetic_energy_and_motion": "O 95%; stretches Nb–O"}, {"frequency_cm-1": 634, "symmetry": "A″", "allowed_in": "Raman and infrared", "gruneisen_parameter": 1.19, "slope_cm-1_per_GPa": 5.7, "kinetic_energy_and_motion": "O 96%; stretches Nb–O"}, {"frequency_cm-1": 651, "symmetry": "A′", "allowed_in": "Raman and infrared", "gruneisen_parameter": 1.03, "slope_cm-1_per_GPa": 5.1, "kinetic_energy_and_motion": "O 98%; stretches Nb–O"}, {"frequency_cm-1": 685, "symmetry": "A′", "allowed_in": "Raman and infrared", "gruneisen_parameter": 1.74, "slope_cm-1_per_GPa": 9.1, "kinetic_energy_and_motion": "O 94%; stretches Nb–O"}, {"frequency_cm-1": 770, "symmetry": "A′", "allowed_in": "Raman and infrared", "gruneisen_parameter": 1.51, "slope_cm-1_per_GPa": 8.9, "kinetic_energy_and_motion": "O 95%; stretches Nb–O"}, {"frequency_cm-1": 924, "symmetry": "A′", "allowed_in": "Raman and infrared", "gruneisen_parameter": 0.96, "slope_cm-1_per_GPa": 6.7, "kinetic_energy_and_motion": "O 89%; stretches Nb–O"}], "bulk_modulus_GPa": 131, "percent_change_of_axes_for_1_percent_of_volume": {"a": 0.72, "b": 0.03, "c": 0.27}}, "structure": {"cell": {"a": 12.598, "b": 3.922, "c": 6.759, "beta": 106.79}, "sites": [["Mg", "2a", 0, 0, 0], ["Nb", "2a", 0.0941, 0, 0.5756], ["Nb", "2a", 0.301, 0, 0.0161], ["Nb", "2a", 0.3999, 0, 0.6035], ["O", "2a", 0.061, 0, 0.3036], ["O", "2a", 0.1474, 0, 0.9294], ["O", "2a", 0.2541, 0, 0.6559], ["O", "2a", 0.3394, 0, 0.3124], ["O", "2a", 0.4478, 0, 0.9309], ["O", "2a", 0.5684, 0, 0.6151], ["O", "2a", 0.8271, 0, 0.0106], ["O", "2a", 0.9385, 0, 0.6456]], "relaxed_in": "r²SCAN", "starting_structure": "a calculated one from the Alexandria database"}, "ground_state": {"method": "r²SCAN", "program": "dft", "energy_above_hull_meV_per_atom": 56, "magnetic_order": "antiferromagnetic"}, "notes_on_the_results": {"notes": ["Its harmonic spectrum, by frozen waves, has a mode of 78i cm⁻¹ at q = (1/2, 1/2, 0), so the crystal may distort at 0 K, and all of this is for the undistorted structure.", "The remaining notes are on the crystal's structure and ground state.", "In r²SCAN, a gap as narrow as this crystal's is often half the real one, or less."]}, "run_times": {"this_property": ["r²SCAN relaxation in a fixed cell, 11 runs (24 atoms, 140 k-points, spin-polarised): from 62 s (3 steps) to 2.3 min (6 steps) on 16 vCPUs, summing to 18 min.", "r²SCAN finite-difference Γ-point phonons with their ground state, 3 runs (24 atoms, 140 k-points, spin-polarised): 40 to 67 min each on 16 vCPUs (AMD EPYC), summing to 2.5 h.", "Together these used 45 vCPU-hours."]}}